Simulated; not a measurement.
{"formula": "CsIn7S9", "space_group": "Pmmn", "property": "lattice thermal conductivity", "of": {"temperature_K": 600}, "method": {"name": "the phonons' Boltzmann equation with three-phonon, four-phonon and isotope scattering, and wave-like tunnelling between branches, on forces from r²SCAN+rVV10", "program": "The DFT code, phono3py 4.13 and FourPhonon 1.3, with our own scripts for the force constants", "known_error": "In our test of r²SCAN near 300 K on 7 crystals with such strongly damped phonons, it was typically a factor of 1.4 from the measured value, and mostly too low."}, "notes": ["The crystal is taken as perfectly ordered, and any mixing of its elements on one kind of site, as in a solid solution, would usually lower the conductivity, and greatly if their masses differ widely.", "The conductivity is a mean over directions, for the perfect lattice as it is at 0 K, whether or not that survives to this temperature.", "The force constants were fitted to the forces in 44 randomly displaced supercells, with Born charges found by perturbation theory with r²SCAN.", "The strongest bonds set the cubic forces' share, which says little of a loosely held atom.", "The carriers' medians are weighted by the heat that each mode carries, and that of the free path needn't be the product of the other two. These medians follow whichever modes still carry the heat, so more scattering can raise them.", "The carriers' speed along a direction is only its part that way, and the figures that name no direction are of the mean.", "Branches are counted from the lowest at each wavevector.", "The phonons' mesh has 165 wavevectors, and a listed mode's share of the heat is that of all its equivalent wavevectors together. The modes nearest Γ also stand for the longer waves that the mesh misses, so their shares, and those of the lowest frequencies, depend on the mesh. The four-phonon rates are sampled at random, so the lifetime and share of a mode that is scattered mostly that way can be far off.", "Tunnelling between branches is in the conductivity, and is left out of the shares of the heat and of the medians.", "An element's sites are numbered in the order in which the structure lists them.", "Wavevectors q are in the reciprocal axes of the conventional cell.", "The remaining notes are on the crystal's structure and ground state.", "The gap in r²SCAN+rVV10 is typically 20 to 30% too narrow, by our tests."], "caution": "Some of these results are doubtful; see the notes after them.", "structure": {"origin_choice": 2, "cell": {"a": 3.924, "b": 24.737, "c": 9.008}, "sites": [["Cs", "2a", 0.25, 0.25, 0.121], ["In", "2b", 0.25, 0.75, 0.3461], ["In", "4e", 0.25, 0.0994, 0.4441], ["In", "4e", 0.25, 0.1185, 0.7453], ["In", "4e", 0.25, 0.5364, 0.8409], ["S", "2a", 0.25, 0.25, 0.4958], ["S", "4e", 0.25, 0.0061, 0.3301], ["S", "4e", 0.25, 0.0593, 0.9696], ["S", "4e", 0.25, 0.6324, 0.7115], ["S", "4e", 0.25, 0.6758, 0.1592]], "relaxed_in": "r²SCAN+rVV10", "starting_structure": "a calculated one from the Materials Cloud three-dimensional crystals database, as copied in the data set Massive Atomic Diversity"}, "values": {"conductivity_W_per_m_K": 0.66, "conductivity_by_axis_W_per_m_K": {"a": 1.0, "b": 0.38, "c": 0.56}, "isotopically_pure_conductivity_W_per_m_K": 0.66, "conductivity_in_100_nm_grains_W_per_m_K": 0.61, "conductivity_by_axis_within_one_100_nm_grain_W_per_m_K": {"a": 0.95, "b": 0.36, "c": 0.52}, "frequency_below_which_heat_is_carried_in_100_nm_grains_cm-1": {"50%": 46, "90%": 138}, "percent_of_heat_by_the_lowest_three_branches_in_100_nm_grains": 25, "lattice_thermal_diffusivity_mm2_per_s": 0.42, "isochoric_heat_capacity_MJ_per_m3_K": 1.58, "heat_carriers": {"median_free_path_nm": 3.8, "median_speed_km_per_s": 1.5, "median_lifetime_ps": 3.1, "percent_of_heat_capacity_that_carries_half_the_heat": 1.8}, "heat_carriers_along_the_best_direction": {"median_speed_km_per_s": 1.2, "median_lifetime_ps": 2.7, "percent_of_heat_capacity_that_carries_half_the_heat": 2.4}, "heat_carriers_along_the_worst_direction": {"median_speed_km_per_s": 0.97, "median_lifetime_ps": 6.5, "percent_of_heat_capacity_that_carries_half_the_heat": 0.24}, "frequency_below_which_heat_is_carried_cm-1": {"50%": 40, "90%": 131}, "percent_of_heat_by_frequency_cm-1": {"0 to 25": 23, "25 to 50": 35, "50 to 75": 14, "75 to 100": 10, "100 to 125": 6, "125 to 150": 4, "150 to 175": 0, "175 to 200": 1, "200 to 225": 2, "over 225": 5}, "percent_of_heat_by_branch": {"1": 11, "2": 8, "3": 9, "4": 4, "5": 3, "6": 6, "7 to 102": 59}, "modes_that_carry_the_most_heat": [{"branch": 7, "at": "q = (1/11, 0, 0)", "equivalent_wavevectors": 2, "frequency_cm-1": 33, "speed_km_per_s": 3.3, "lifetime_ps": 14, "percent_of_heat": 4.8}, {"branch": 3, "at": "q = (1/11, 1/3, 1/5)", "equivalent_wavevectors": 8, "frequency_cm-1": 26, "speed_km_per_s": 2.0, "lifetime_ps": 10, "percent_of_heat": 3.4}, {"branch": 6, "at": "q = (0, 1/3, 1/5)", "equivalent_wavevectors": 4, "frequency_cm-1": 31, "speed_km_per_s": 3.0, "lifetime_ps": 5.5, "percent_of_heat": 2.4}, {"branch": 3, "at": "q = (1/11, 0, 1/5)", "equivalent_wavevectors": 4, "frequency_cm-1": 25, "speed_km_per_s": 2.1, "lifetime_ps": 11, "percent_of_heat": 2.1}, {"branch": 7, "at": "q = (0, 0, 1/5)", "equivalent_wavevectors": 2, "frequency_cm-1": 29, "speed_km_per_s": 3.4, "lifetime_ps": 6.1, "percent_of_heat": 2.0}, {"branch": 1, "at": "q = (1/11, 0, 0)", "equivalent_wavevectors": 2, "frequency_cm-1": 13, "speed_km_per_s": 2.0, "lifetime_ps": 17, "percent_of_heat": 2.0}, {"branch": 2, "at": "q = (0, 1/3, 0)", "equivalent_wavevectors": 2, "frequency_cm-1": 9, "speed_km_per_s": 1.9, "lifetime_ps": 34, "percent_of_heat": 1.9}, {"branch": 1, "at": "q = (0, 1/3, 1/5)", "equivalent_wavevectors": 4, "frequency_cm-1": 14, "speed_km_per_s": 1.6, "lifetime_ps": 15, "percent_of_heat": 1.7}], "heat_capacity_weighted_anharmonic_linewidth_percent_of_frequency": 7.2, "that_linewidth_without_four_phonon_scattering_percent": 4.2, "cubic_forces_at_classical_thermal_displacements_percent_of_harmonic": 28, "four_phonon_percent_of_heat_carrying_phonons_scattering": 24, "tunnelling_percent_of_conductivity": 35}, "ground_state": {"method": "r²SCAN+rVV10", "program": "dft", "energy_above_hull_meV_per_atom": 0, "magnetic_order": "none"}, "notes_on_the_results": {"notes": ["The conductivity would be 31% higher without four-phonon scattering, and 1% lower in the relaxation-time approximation.", "Our own correction for the longest sound waves, which phono3py's mesh samples poorly, gives 9% of the conductivity.", "The grains' walls are taken to scatter every phonon. The conductivity in grains includes 0.23 W/(m K) of tunnelling, which was calculated again with the walls' scattering added to the modes' widths. The values by axis within one grain include tunnelling.", "Tunnelling isn't calculated again for the mean values without four-phonon scattering and with one isotope of each element, but is held at 0.23 W/(m K).", "By the fitted force constants, the lowest optical mode at Γ is 19 cm⁻¹, moving the atoms mostly along c, with 74% of its kinetic energy on In (30% on In4 and 22% on In3) and 24% on S; and the lowest mode of the waves that double the cell, at q = (0, 1/2, 0), is 11 cm⁻¹, moving the atoms mostly along c, with 67% of its kinetic energy on In (20% on In4 and 20% on In3) and 23% on S. Under 40 cm⁻¹ the fit can be off by tens of cm⁻¹, and can hide a weak instability. A mode can be low because its atoms are heavy, so these shares needn't show which atom is held most loosely.", "At 600 K its phonons are strongly damped. Heat then also shifts their frequencies, which is left out, and can change the value by a third or more.", "A separate calculation of its harmonic spectrum, by frozen waves, found no imaginary mode at its own wavevectors."]}, "run_times": {"this_property": ["Drawing of randomly displaced supercells: 3 s on 4 vCPUs (Intel Xeon).", "r²SCAN+rVV10 single point, 48 runs: from 29 s (102 atoms, 4 k-points) to 2.5 min (170 atoms, 6 k-points) on 16 vCPUs (Intel Xeon), summing to 44 min.", "r²SCAN DFPT permittivity and Born charges with their ground state (34 atoms, 20 k-points, further k-points of its own for the field's response): 1.9 min on 16 vCPUs (Intel Xeon).", "phono3py and FourPhonon, phonon Boltzmann transport with three-phonon scattering and randomly sampled four-phonon processes, after a fit of force constants to given forces (34 atoms, 165 three-phonon q-points): 8.6 min on 16 vCPUs (AMD EPYC).", "Together these used 15 vCPU-hours."]}}